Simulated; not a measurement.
{"formula": "Sr", "space_group": "Fm-3m", "property": "relaxed structure and ground state", "method": {"name": "revPBE+D3", "program": "dft", "in_general": "The crystal is relaxed with density functional theory in a plane-wave PAW code, using revPBE+D3, with spin. That is revPBE, a GGA functional, with the D3(BJ) correction for dispersion forces. DFT starts from a learned potential's guess (PET-MAD or PET-OMat) where that lies near the starting structure, and from the starting structure too where the guess goes far. A few collinear magnetic orders are tried wherever a moment survives, and the relaxation keeps the starting symmetry unless such an order lowers it. All this is at 0 K, for perfectly ordered crystals, without zero-point energy, spin–orbit coupling or a Hubbard U."}, "values": {"volume_Å3_per_atom": 52.75, "density_g_per_cm3": 2.76, "formation_energy_eV_per_atom": 0.0, "band_gap_eV": 0.0, "magnetic_order": "none"}, "structure": {"cell": {"a": 5.953}, "sites": [["Sr", "4a", 0, 0, 0]], "relaxed_in": "revPBE+D3", "starting_structure": "a measured one from the Crystallography Open Database", "before_relaxation": {"space_group": "Fm-3m", "cell": {"a": 6.085}, "sites": [["Sr", "4a", 0, 0, 0]]}}, "measured": ["Measured at an unlisted temperature: a = 6.085 Å (Wyckoff, Crystal Structures, volume 1, 1963; COD 9008484). The relaxed volume is 6.4% smaller."], "notes_on_the_results": {"notes": ["Relaxed Sr: space group Fm-3m, 1 atom in the primitive cell, 52.75 Å³ per atom, 2.76 g/cm³", "Neighbours: Sr has 12 Sr at 4.21 Å [cuboctahedron].", "Formation energy: 0.000 eV per atom, from fcc Sr (space group Fm-3m).", "Magnetism: no moments survive from a start with parallel spins. The first, coarse run had moments, which died in the relaxation.", "Band gap (revPBE+D3): none, so it is a metal. The density of states at the Fermi level, averaged over about 0.1 eV, is 1.28 per eV per atom."]}, "run_times": {"this_calculation": ["revPBE+D3 single point (1 atom, 6×6×6 k-mesh, spin-polarised): 1 s on 4 vCPUs (AMD EPYC).", "revPBE+D3 relaxation, 3 runs (1 atom): from 4 s (16×16×16 k-mesh, 4 steps) to 20 s (12×12×12 k-mesh, spin-polarised, 5 steps) on 4 vCPUs, summing to 34 s.", "revPBE+D3 single point with band energies (1 atom, 1,024 k-points, bands at 145 k-points): 2 s on 4 vCPUs (AMD EPYC).", "s-dftd3, D3 dispersion energies at several volumes (1 atom): 2 s on 4 vCPUs (Intel Xeon).", "Together these used 2.6 vCPU-minutes."]}}